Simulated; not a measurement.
{"formula": "Nb3Fe5B2", "space_group": "P4/mbm", "property": "magnetic ground state among collinear orders", "method": {"name": "r²SCAN", "program": "dft", "known_error": "On metals of V to Ni other than oxides and halides in our tests, it told rightly whether a magnet has a net moment or is an antiferromagnet in 82 of 96, made strong magnets' net moments 14% too large on average, and gave moments to 13 of 22 that have no magnetic order. Its competing phases and elements may have used any of our builds. Put on one zero, their energies agreed within 0.13 meV per atom in nine of ten, but about one magnetic run in fifty ended in another state."}, "notes": ["The moments are spins alone, and a site's is that within a sphere whose radius is about 0.4 of its atom's shortest bond.", "A label such as Nb1 counts that element's sites, in the structure's order.", "The polarisation is averaged over about 0.1 eV.", "Moments that are too large can reverse the polarisation's sign, as they do in iron.", "r²SCAN puts the magnetic metals Cr, Fe and Co too low in energy beside many of their compounds, so one that has been made can seem unstable, most of all where that element is among its competing phases.", "In our tests r²SCAN made most magnetic metals' net moments too large, a few by over half. A weak moment can be several times too large, and even a large one may not be real."], "caution": "Some of these results are doubtful; see the notes after them.", "structure": {"cell": {"a": 8.717, "c": 3.025}, "sites": [["Nb", "2a", 0, 0, 0], ["Nb", "4g", 0.1749, 0.6749, 0], ["Fe", "2c", 0, 0.5, 0.5], ["Fe", "8j", 0.0696, 0.2222, 0.5], ["B", "4g", 0.3813, 0.8813, 0]], "relaxed_in": "r²SCAN", "starting_structure": "a calculated one from the Alexandria database"}, "values": {"magnetic_order": "ferrimagnetic", "kind_of_order_is_decided_in_this_method": false, "net_moment_μB_per_formula_unit": 0.4, "magnetisation_T": 0.041, "site_moments_μB": {"Nb1": [0.31, -0.31], "Fe1": 0.88, "Fe2": [1.08, -1.28]}, "spin_polarisation_at_fermi_level_percent": 9, "list_of_orders": [{"order": "the ground state's order (spins opposed in half of the Fe1–Fe2 pairs at 2.51 Å, none of the Fe2–Fe2 pairs at 2.86 Å and none of the Fe1–Fe1 pairs at 6.16 Å)", "energy_meV_per_magnetic_atom": -15.7}, {"order": "spins opposed in half of the Fe1–Fe2 pairs at 2.51 Å, none of the Fe2–Fe2 pairs at 2.86 Å and all of the Fe1–Fe1 pairs at 6.16 Å", "energy_meV_per_magnetic_atom": -15.1}, {"order": "spins opposed in 5/8 of the Fe1–Fe2 pairs at 2.51 Å, 1/4 of the Fe2–Fe2 pairs at 2.86 Å and none of the Fe1–Fe1 pairs at 6.16 Å", "energy_meV_per_magnetic_atom": -9.8}, {"order": "spins opposed in all of the Fe1–Fe2 pairs at 2.51 Å, all of the Fe2–Fe2 pairs at 2.86 Å and all of the Fe1–Fe1 pairs at 6.16 Å", "energy_meV_per_magnetic_atom": 0.0}, {"order": "spins opposed in all of the Fe1–Fe2 pairs at 2.51 Å, none of the Fe2–Fe2 pairs at 2.86 Å and none of the Fe1–Fe1 pairs at 6.16 Å (0.7 to 1.3 μB on Fe)", "energy_meV_per_magnetic_atom": 0}]}, "ground_state": {"method": "r²SCAN", "program": "dft", "energy_above_hull_meV_per_atom": 172}, "notes_on_the_results": {"notes": ["By their coarse meshes of k-points, the list's energies can be several meV off.", "The magnetic order is undecided, since the lowest states are too close to rank with confidence. One of them has opposed spins and no net moment, and the values are for another. Spins are opposed in half of the Fe1–Fe2 pairs at 2.50 Å and in all of the Fe2–Fe2 pairs at 2.57 Å.", "This is the lowest state found from 84 collinear starts. The list's distances and energies, per Fe, are from rougher runs with fewer k-points, on the structure relaxed from parallel spins. With the two compared states relaxed and with the full k-points, this state lies 18.4 meV per Fe below the state that parallel spins led to. Some spins of a parallel start turned over by themselves, so there is no relaxed parallel state to compare with. The list leaves out further states, from −7.5 up."]}}